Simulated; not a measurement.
{"formula": "Sm2SiO4Se", "space_group": "Pbcm", "property": "core-level shift in X-ray photoemission", "of": {"line": "O 1s", "reference": "IrO₂, in space group 136"}, "method": {"name": "r²SCAN without spin–orbit coupling, with a core electron taken out of one atom in a supercell of 64 atoms, and the valence electrons relaxed (ΔSCF). Our own script subtracts the reference crystal's result", "program": "VASP 6.6.1, with our DFT code and pydefect 0.10.1 for a charged supercell's images", "known_error": "In our tests on 16 lines of oxides with a gap, 11 shifts were 0.4 to 1.5 eV above the measured ones, by 1.1 on average, and the others, which were Ti's and those of the narrow-gap Bi₂O₂Se, were up to 0.8 below them."}, "notes": ["The hole leaves the supercell charged. The screening part includes a correction of +0.43 eV for its periodic images, with the electrons' permittivity of 4.8 to 4.9 that our DFT code gives in r²SCAN.", "Counted from the valence band's top, as the known error's measurements of such crystals are too, a shift tells as much of that top as of the atom's charge. Counted from the Fermi level, as most spectra are, the line would lie higher by up to that top's real distance from the conduction band. The top is r²SCAN's, whose error differs between kinds of state, so a small shift between two crystals with unlike tops may be the functional's.", "The 4f electrons of Sm are held in the core, so the line is counted from a valence band's top that leaves out their levels, though those may be the real crystal's highest filled ones.", "The sites of O are numbered as the structure lists them, and a value without a site is the mean over its atoms.", "A positive shift is a higher binding energy than the reference's. The initial-state part is from the level's depth in the ground state, and the screening part is positive where the hole is screened less well than in the reference. Satellites, vibrations and surfaces are left out.", "The level's depth is from the crystal's own cell, and the screening part from two runs of the supercell with the same settings, with the hole and without. There the hole's atom is a species of its own, and the others may have softer PAW files.", "The reference was calculated at its measured structure.", "The remaining notes are on the crystal's structure and ground state.", "Sm is calculated as trivalent, with its 4f electrons held in the core, so their moment and levels are left out. Its PAW file is pslibrary's, regenerated with an added f projector that was set by agreement with VASP.", "Sm's empty 4f level may really lie below the conduction band, and narrow the gap.", "The gap in r²SCAN is usually too narrow, unless a real 4f level lies inside it."], "values": {"binding_energy_from_the_valence_band_top_eV": 530.81, "binding_energy_shift_eV": 0.81, "initial_state_part_eV": -1.17, "screening_part_eV": 1.98, "binding_energy_from_the_valence_band_top_by_site_eV": {"O1": 530.72, "O2": 530.9}, "binding_energy_shift_by_site_eV": {"O1": 0.72, "O2": 0.9}, "initial_state_part_by_site_eV": {"O1": -1.24, "O2": -1.1}, "screening_part_by_site_eV": {"O1": 1.96, "O2": 2.0}, "counted_from": "the valence band's top", "reference_counted_from": "the Fermi level"}, "structure": {"cell": {"a": 6.123, "b": 7.093, "c": 10.937}, "sites": [["Sm", "4c", 0.1079, 0.25, 0], ["Sm", "4d", 0.3705, 0.5332, 0.25], ["Si", "4c", 0.612, 0.25, 0], ["O", "8e", 0.2285, 0.573, 0.0323], ["O", "8e", 0.449, 0.2362, 0.6185], ["Se", "4d", 0.0773, 0.8842, 0.25]], "relaxed_in": "r²SCAN", "starting_structure": "a calculated one from the Materials Project"}, "ground_state": {"method": "r²SCAN", "program": "our DFT code", "energy_above_hull_meV_per_atom": 0, "magnetic_order_without_4f_moments": "none"}, "run_times": {"this_property": ["Our DFT code, r²SCAN DFPT permittivity and Born charges with their ground state (32 atoms, 24 k-points, 192-point k-mesh for the field's response in a reduced basis): 4.7 min on 16 vCPUs (AMD EPYC).", "pydefect, image-charge correction: 1 s on 4 vCPUs (Intel Xeon).", "Its runs, timed or not, include those on its reference."]}}